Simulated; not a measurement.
{"formula": "KInGe2O6", "space_group": "C2/c", "property": "band gap", "method": {"name": "HSE06, without phonons or spin–orbit coupling, but for the values that name the coupling", "program": "dft"}, "notes": ["HSE06's band edges were sought on its k-mesh, at points where the ground state's bands lie at or near their edges, and where its own levels pointed to a narrower gap. So a place that symmetry doesn't fix is usually taken from those bands, and is only rough.", "Coordinates of k are in the reciprocal axes of the conventional cell."], "values": {"band_gap_eV": 4.36, "gap_type": "indirect", "valence_top_at": "near k = (0.14, 0.7, 0.11)", "conduction_bottom_at": "Γ", "least_direct_gap_eV": 4.46, "least_direct_gap_at": "Γ", "band_gap_with_spin_orbit_eV": 4.36}, "structure": {"cell": {"a": 10.346, "b": 9.529, "c": 5.636, "beta": 105.03}, "sites": [["K", "4e", 0, 0.1886, 0.25], ["In", "4e", 0, 0.6029, 0.25], ["Ge", "8f", 0.2148, 0.0893, 0.7892], ["O", "8f", 0.1103, 0.4284, 0.1302], ["O", "8f", 0.1493, 0.016, 0.0225], ["O", "8f", 0.1515, 0.2551, 0.7145]], "relaxed_in": "r²SCAN", "starting_structure": "a calculated one from the Materials Project"}, "ground_state": {"method": "r²SCAN", "program": "dft", "energy_above_hull_meV_per_atom": 0, "band_gap_eV": 3.26, "magnetic_order": "none"}, "notes_on_the_results": {"notes": ["Spin–orbit coupling doesn't change the gap in r²SCAN on this structure, and so is taken not to change HSE06's."], "on_the_method": {"known_error": "In our tests on crystals other than halides to which it gave 4 to 6 eV, HSE06 missed 14 measured band gaps by 0.4 eV on average, nearly always too narrow, and 28 edges of absorption by as much, either way."}}, "run_times": {"this_property": ["HSE06 single point with band energies (20 atoms, 24 k-points, bands at 4 k-points): 25 s on 16 vCPUs (AMD EPYC).", "r²SCAN+SOC single point with band energies (20 atoms, 40 k-points, with a search for the band edges over many further k-points): 21 s on 16 vCPUs (AMD EPYC).", "Together these used 12 vCPU-minutes.", "Of these, the runs added for a study of the band edges with spin–orbit coupling (methods run: r²SCAN+SOC) used 5.6 vCPU-minutes.", "A calculation may also rest on runs that weren't added for it."]}}